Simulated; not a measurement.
{"formula": "In2Ir2O7", "space_group": "Fd-3m", "property": "phonon spectrum", "method": {"name": "harmonic phonons by finite displacements in r²SCAN", "program": "The DFT code for the forces and phonopy 4.13 for the interpolation, with our own scripts for the force constants and sums", "known_error": "In our tests on crystals that r²SCAN makes magnetic metals, the highest optical frequency at Γ, without any longitudinal shift, was typically 4% from the measured one and at worst 19% (12 crystals), but it gave a stable ferromagnet (hcp Co) a large imaginary mode in two programs."}, "notes": ["The force constants are from frozen waves at 3 distinct wavevectors, on a superlattice that is at least 14 Å across.", "The electrons are smeared by 0.15 eV, which weakens any anomaly that comes from the Fermi surface.", "The sums over the modes are given whether or not the crystal survives to each temperature, and leave out anharmonicity, thermal expansion, the electrons' part and the spins' part.", "The k-points can move a metal's low modes far: in our tests a denser mesh raised one by half in one metal, and made a large imaginary one real in another.", "The spectrum is that of this magnetic state, and weak moments that the real metal lacks could hide an instability.", "An instability that the Fermi surface causes between the calculated wavevectors could be missed, as could a weak one to a uniform strain.", "The Debye temperature is that of a Debye spectrum with the same mean frequency, and can lie far from the usual one, which rests on the sound waves.", "The dispersion's lines are in the reciprocal axes of the conventional cell, and run from Γ up to the wave that doubles the primitive cell. A point with * is interpolated, which is least sure for the lowest branches, and can make a real mode imaginary.", "The values leave out spin–orbit coupling.", "The remaining notes are on the crystal's structure and ground state.", "Without a U, r²SCAN can turn an insulating oxide or halide with moments into a metal.", "The magnetic orders were compared without spin–orbit coupling, which is strong on Ir, and can change which is lowest.", "r²SCAN can give a metal moments that are too large, or that the real one lacks, and can choose the wrong order."], "caution": "Some of these results are doubtful; see the notes after them.", "structure": {"origin_choice": 2, "cell": {"a": 10.007}, "sites": [["In", "16c", 0, 0, 0], ["Ir", "16d", 0.5, 0.5, 0.5], ["O", "8a", 0.125, 0.125, 0.125], ["O", "48f", 0.4117, 0.125, 0.125]], "relaxed_in": "r²SCAN", "starting_structure": "a calculated one from the Alexandria database"}, "values": {"has_imaginary_modes": false, "highest_frequency_cm-1": 749, "optical_frequencies_at_gamma_cm-1": [84, 84, 84, 97, 97, 102, 102, 102, 109, 109, 109, 141, 141, 141, 167, 167, 167, 198, 198, 209, 209, 209, 217, 228, 228, 228, 267, 300, 300, 311, 311, 311, 321, 321, 321, 374, 374, 374, 419, 419, 419, 440, 486, 490, 490, 490, 501, 501, 524, 524, 524, 669, 669, 669, 692, 692, 692, 711, 711, 711, 737, 737, 737], "frequencies_at_zone_boundary_cm-1": {"X": [49, 49, 83, 83, 84, 84, 92, 92, 117, 117, 129, 129, 134, 134, 152, 152, 154, 154, 157, 157, 164, 164, 191, 191, 216, 216, 225, 225, 260, 260, 277, 277, 278, 278, 341, 341, 363, 363, 363, 363, 369, 369, 422, 422, 427, 427, 440, 440, 480, 480, 515, 515, 528, 528, 661, 661, 691, 691, 695, 695, 698, 698, 709, 709, 749, 749], "L": [78, 78, 81, 81, 82, 97, 97, 98, 98, 115, 122, 122, 134, 135, 137, 137, 144, 144, 153, 153, 170, 178, 199, 199, 204, 218, 220, 220, 237, 257, 284, 285, 285, 311, 330, 330, 352, 352, 355, 355, 355, 376, 416, 433, 433, 442, 442, 478, 487, 487, 503, 521, 521, 530, 657, 657, 686, 687, 696, 696, 701, 701, 711, 727, 742, 742]}, "dispersion_cm-1": {"(ζ, 0, 0)": {"ζ = 0": [0, 0, 0, 84, 84, 84, 97, 97, 102, 102, 102, 109, 109, 109, 141, 141, 141, 167, 167, 167, 198, 198, 209, 209, 209, 217, 228, 228, 228, 267, 300, 300, 311, 311, 311, 321, 321, 321, 374, 374, 374, 419, 419, 419, 440, 486, 490, 490, 490, 501, 501, 524, 524, 524, 669, 669, 669, 692, 692, 692, 711, 711, 711, 737, 737, 737], "ζ = 1/2*": [45, 45, 80, 80, 88, 89, 91, 91, 93, 105, 114, 114, 120, 136, 136, 153, 154, 154, 158, 170, 183, 187, 192, 192, 204, 209, 228, 250, 250, 251, 252, 296, 302, 302, 325, 325, 340, 356, 359, 359, 380, 404, 404, 412, 426, 452, 477, 486, 486, 495, 516, 518, 518, 522, 664, 664, 675, 688, 694, 694, 704, 709, 709, 725, 743, 743], "ζ = 1": [49, 49, 83, 83, 84, 84, 92, 92, 117, 117, 129, 129, 134, 134, 152, 152, 154, 154, 157, 157, 164, 164, 191, 191, 216, 216, 225, 225, 260, 260, 277, 277, 278, 278, 341, 341, 363, 363, 363, 363, 369, 369, 422, 422, 427, 427, 440, 440, 480, 480, 515, 515, 528, 528, 661, 661, 691, 691, 695, 695, 698, 698, 709, 709, 749, 749]}, "(ζ, ζ, 0)": {"ζ = 0": [0, 0, 0, 84, 84, 84, 97, 97, 102, 102, 102, 109, 109, 109, 141, 141, 141, 167, 167, 167, 198, 198, 209, 209, 209, 217, 228, 228, 228, 267, 300, 300, 311, 311, 311, 321, 321, 321, 374, 374, 374, 419, 419, 419, 440, 486, 490, 490, 490, 501, 501, 524, 524, 524, 669, 669, 669, 692, 692, 692, 711, 711, 711, 737, 737, 737], "ζ = 1/2*": [63, 67, 75, 87, 88, 91, 92, 102, 111, 114, 114, 117, 118, 130, 135, 139, 149, 156, 165, 173, 174, 191, 191, 198, 199, 203, 215, 224, 239, 248, 278, 297, 304, 319, 325, 335, 340, 344, 347, 362, 364, 393, 411, 419, 434, 438, 455, 470, 487, 492, 501, 518, 526, 528, 658, 661, 684, 687, 694, 696, 701, 704, 709, 724, 743, 745], "ζ = 1": [49, 49, 83, 83, 84, 84, 92, 92, 117, 117, 129, 129, 134, 134, 152, 152, 154, 154, 157, 157, 164, 164, 191, 191, 216, 216, 225, 225, 260, 260, 277, 277, 278, 278, 341, 341, 363, 363, 363, 363, 369, 369, 422, 422, 427, 427, 440, 440, 480, 480, 515, 515, 528, 528, 661, 661, 691, 691, 695, 695, 698, 698, 709, 709, 749, 749]}, "(ζ, ζ, ζ)": {"ζ = 0": [0, 0, 0, 84, 84, 84, 97, 97, 102, 102, 102, 109, 109, 109, 141, 141, 141, 167, 167, 167, 198, 198, 209, 209, 209, 217, 228, 228, 228, 267, 300, 300, 311, 311, 311, 321, 321, 321, 374, 374, 374, 419, 419, 419, 440, 486, 490, 490, 490, 501, 501, 524, 524, 524, 669, 669, 669, 692, 692, 692, 711, 711, 711, 737, 737, 737], "ζ = 1/4*": [44, 44, 81, 82, 87, 87, 89, 89, 109, 109, 115, 115, 117, 124, 138, 138, 145, 145, 152, 184, 184, 193, 199, 202, 202, 210, 222, 237, 237, 255, 278, 278, 311, 323, 323, 332, 332, 338, 345, 371, 371, 391, 423, 423, 431, 465, 465, 486, 499, 502, 502, 519, 519, 525, 663, 663, 677, 689, 694, 694, 706, 706, 711, 733, 740, 740], "ζ = 1/2": [78, 78, 81, 81, 82, 97, 97, 98, 98, 115, 122, 122, 134, 135, 137, 137, 144, 144, 153, 153, 170, 178, 199, 199, 204, 218, 220, 220, 237, 257, 284, 285, 285, 311, 330, 330, 352, 352, 355, 355, 355, 376, 416, 433, 433, 442, 442, 478, 487, 487, 503, 521, 521, 530, 657, 657, 686, 687, 696, 696, 701, 701, 711, 727, 742, 742]}}, "density_of_states": {"bin_width_cm-1": 40, "percent_of_modes": [0, 4, 13, 11, 8, 7, 3, 5, 8, 4, 6, 3, 6, 3, 0, 0, 3, 11, 4]}, "mean_frequency_cm-1": 340, "mean_frequency_by_element_cm-1": {"In": 133, "Ir": 199, "O": 440}, "debye_temperature_of_the_mean_frequency_K": 653, "widest_gap_cm-1": 125, "branch_groups": [{"branches": 54, "range_cm-1": [0, 532], "kinetic_energy_percent": {"O": 56, "In": 22, "Ir": 22}}, {"branches": 12, "range_cm-1": [657, 749], "kinetic_energy_percent": {"O": 97}}], "zero_point_energy_meV_per_atom": 63.3, "vibrational_free_energy_meV_per_atom": {"50 K": 63, "100 K": 61, "200 K": 50, "298 K": 32, "600 K": -62, "1000 K": -242}, "vibrational_entropy_J_per_K_mol_atoms": {"50 K": 1.7, "100 K": 6.1, "200 K": 14.7, "298 K": 21.7, "600 K": 36.8, "1000 K": 48.9}, "isochoric_heat_capacity_J_per_K_mol_atoms": {"50 K": 3.9, "100 K": 9.1, "200 K": 15.8, "298 K": 19.4, "600 K": 23.2, "1000 K": 24.3}, "isochoric_specific_heat_at_298_K_J_per_g_K": 0.294, "mean_on_site_force_constant_N_per_m": {"In": 154, "Ir": 633, "O": 218}, "rms_displacement_along_one_axis_at_298_K_Å": {"In": 0.077, "Ir": 0.051, "O": 0.089}, "rms_displacement_along_one_axis_at_0_K_Å": {"In": 0.036, "Ir": 0.025, "O": 0.057}}, "ground_state": {"method": "r²SCAN", "program": "dft", "energy_above_hull_meV_per_atom": 42, "magnetic_order": "ferromagnetic"}, "notes_on_the_results": {"notes": ["The zone's boundary is listed only where a wave doubles the cell. The softest mode there has 50% of its kinetic energy on Ir, 39% on O and 11% on In. O moves furthest.", "It's calculated as a metal, without LO–TO splitting, so if the real crystal has a gap, the top of each band of modes may be too low.", "The forces are those of its calculated ferromagnetic order at 0 K.", "The remaining notes are on the crystal's structure and ground state.", "The Ir ions lie on a symmetry axis and, by a rough count from the net moment, may have their d level partly filled. Uniform strains that split it led to no clearly lower state, but no run started from a Jahn–Teller distortion that alternates from ion to ion. So r²SCAN could have missed a gap that needs such a distortion, or an order of the orbitals or charges."]}, "run_times": {"this_property": ["r²SCAN single point, 20 runs (spin-polarised): from 22 s (22 atoms, 8×8×8 k-mesh) to 9.9 min (44 atoms, 256 k-points) on 16 vCPUs, summing to 1.7 h.", "phonopy, phonon spectrum and thermal properties from given force constants (22 atoms): 2 s on 4 vCPUs (AMD EPYC).", "phonopy, phonon density of states from given force constants (22 atoms): 2 s on 4 vCPUs (AMD EPYC).", "phonopy, phonon dispersion from given force constants (22 atoms): 2 s on 4 vCPUs (AMD EPYC).", "Together these used 28 vCPU-hours."]}}